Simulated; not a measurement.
{"material": "amorphous Hf₀.₆La₀.₄O₁.₅₄N₀.₁₇ on GaN", "family": "amorphous insulators on GaN and silicon carbide", "design": {"channel": "GaN", "host": "Hf", "guest": "La", "share": 0.4, "nitrogen": 0.1}, "what": "one cell of amorphous Hf₀.₆La₀.₄O₁.₅₄N₀.₁₇", "formula": "Hf21La14N6O54", "method": "Quenched from the melt with the learned potential PET-MAD, which also gave the vibrations, and relaxed with its cell in r²SCAN (our DFT code). The gap with vibrations is from one snapshot, so its difference from the gap at rest is noisy. A gap is at Γ. It passes over one filled level for every 20 anions, and up to as many empty ones that are spread over fewer than ten atoms. The optical permittivity is from r²SCAN in VASP.", "check_against_measurements": {"summary": "Barriers for holes were compared with 18 photoemission values from three groups, mostly of simple oxides on GaN. A change of insulator within one group's values was 0.63 eV off, against 1.03 eV for predicting no change, but among the metal oxides alone it was hardly better than predicting no change. Barriers for electrons failed the same check (1.6 eV off, no better than no change), and oxynitrides, the interface's own dipole and the other properties are unchecked.", "properties": {"barrier for holes": {"bar": "missed, with an error in a change of 0.63 eV, where 0.5 was allowed and predicting no change gives 1.03", "least_change_taken_as_resolved": "0.65 eV"}}, "failed": {"barrier for electrons": "an error in a change of 1.63 eV, against a bar of 0.50 and 1.60 for predicting no change"}}, "known_limit": "Against 12 measured cases on GaN and SiC, ten of this method's conduction edges were within about 0.8 eV, as often high as low. MgO's was about 3 eV too low, and that of an oxide of Al and Ti 1.5 eV too high. So a change in the barrier for electrons between insulators was no better than predicting none.", "caveats": ["By our own rule, a cell is partly crystallised if its cations' strongest Bragg peak is over half a perfect crystal's. Glassy ones have 0.15 to 0.4 of it, and some lie between.", "The hybrid's gaps of these glasses can miss those of real films by about 2 eV either way. Silica's is 9.9 eV against a measured 8.9 (Afanas'ev and Stesmans, 2000), and MgO's barriers on GaN are 2.3 eV for holes and 0.1 for electrons, against a measured 1.2 and 2.8 (Supardan and colleagues, 2019)."], "quench_ps": 13.8, "partly_crystallised": false, "density_g_cm3": 7.93, "optical_permittivity_zz": 4.398, "gap_ev": {"r2scan": 3.951, "hse06": 4.885, "dielectric_dependent_pbe0": 5.436, "dielectric_dependent_pbe0_with_vibrations": 5.234}, "cations": {"Hf": {"anions_around": 5.952, "median_bond_angstrom": 2.104}, "La": {"anions_around": 7.286, "median_bond_angstrom": 2.529}}, "largest_force_left_ev_angstrom": 0.041, "structure_from_learned_potential": {"lattice_angstrom": [[11.157, 0.0, 0.0], [0.0, 11.157, 0.0], [0.0, 0.0, 11.157]], "sites_fractional": [["O", 0.403, 0.9523, 0.428], ["Hf", 0.6434, 0.2138, 0.3316], ["La", 0.3456, 0.3917, 0.8967], ["O", 0.6516, 0.1222, 0.4833], ["La", 0.587, 0.9708, 0.815], ["O", 0.8279, 0.2449, 0.3183], ["O", 0.7834, 0.3223, 0.7896], ["O", 0.166, 0.9788, 0.6669], ["Hf", 0.3088, 0.9116, 0.7428], ["O", 0.3397, 0.2609, 0.4646], ["Hf", 0.2631, 0.6849, 0.9264], ["Hf", 0.6336, 0.5417, 0.4269], ["La", 0.0178, 0.914, 0.8389], ["O", 0.5938, 0.3651, 0.4409], ["O", 0.7128, 0.1031, 0.7264], ["Hf", 0.3314, 0.9364, 0.0397], ["O", 0.1308, 0.1291, 0.4891], ["Hf", 0.963, 0.3172, 0.7214], ["La", 0.7888, 0.172, 0.9383], ["O", 0.0065, 0.4781, 0.1214], ["O", 0.4752, 0.225, 0.2719], ["O", 0.4188, 0.3264, 0.714], ["N", 0.4825, 0.5557, 0.3078], ["O", 0.3846, 0.8297, 0.8945], ["Hf", 0.5776, 0.8853, 0.1772], ["N", 0.9443, 0.5016, 0.7804], ["La", 0.1479, 0.5613, 0.6836], ["La", 0.0846, 0.5657, 0.3929], ["Hf", 0.9794, 0.554, 0.9606], ["O", 0.5424, 0.6739, 0.5122], ["O", 0.1549, 0.5416, 0.9231], ["O", 0.9151, 0.9193, 0.6447], ["O", 0.1867, 0.7077, 0.2732], ["Hf", 0.1239, 0.3526, 0.1837], ["Hf", 0.7491, 0.5009, 0.8201], ["O", 0.9129, 0.0489, 0.4287], ["Hf", 0.9935, 0.2385, 0.4402], ["O", 0.9871, 0.3928, 0.3252], ["N", 0.2484, 0.4595, 0.2643], ["Hf", 0.5342, 0.8544, 0.493], ["O", 0.8005, 0.4914, 0.0022], ["O", 0.6777, 0.8958, 0.5956], ["O", 0.7771, 0.6586, 0.4409], ["O", 0.2265, 0.0267, 0.9], ["La", 0.299, 0.1052, 0.3318], ["La", 0.8307, 0.7216, 0.6265], ["O", 0.5745, 0.4831, 0.8719], ["O", 0.3421, 0.0938, 0.1215], ["N", 0.9633, 0.7325, 0.9891], ["O", 0.4385, 0.8253, 0.6543], ["O", 0.5119, 0.9722, 0.0269], ["La", 0.5857, 0.4993, 0.0911], ["O", 0.4551, 0.3364, 0.0534], ["La", 0.2643, 0.1962, 0.6433], ["Hf", 0.5114, 0.1719, 0.0924], ["O", 0.9575, 0.6751, 0.2694], ["O", 0.3368, 0.5842, 0.7904], ["O", 0.6408, 0.0661, 0.2036], ["O", 0.8684, 0.863, 0.1848], ["N", 0.726, 0.6942, 0.8201], ["O", 0.4113, 0.0567, 0.7281], ["O", 0.1443, 0.2948, 0.796], ["O", 0.6783, 0.5058, 0.6334], ["Hf", 0.3691, 0.4228, 0.3951], ["Hf", 0.8491, 0.3828, 0.1882], ["O", 0.6441, 0.8365, 0.3402], ["Hf", 0.3441, 0.6398, 0.219], ["Hf", 0.7838, 0.7762, 0.9742], ["Hf", 0.1094, 0.1659, 0.9427], ["N", 0.6674, 0.74, 0.1127], ["Hf", 0.0508, 0.7939, 0.1691], ["O", 0.0556, 0.3669, 0.5675], ["O", 0.0978, 0.1987, 0.2727], ["O", 0.0383, 0.6938, 0.5613], ["La", 0.5175, 0.6337, 0.7185], ["O", 0.175, 0.7697, 0.7883], ["O", 0.1987, 0.8079, 0.0504], ["La", 0.6072, 0.284, 0.6535], ["O", 0.1969, 0.2893, 0.0345], ["O", 0.3746, 0.5974, 0.0491], ["O", 0.739, 0.5266, 0.2589], ["O", 0.8778, 0.2202, 0.5856], ["O", 0.2771, 0.5201, 0.5112], ["O", 0.938, 0.2571, 0.0822], ["Hf", 0.7827, 0.7198, 0.2669], ["O", 0.4069, 0.8244, 0.1818], ["O", 0.7831, 0.9453, 0.9229], ["Hf", 0.7932, 0.0464, 0.5754], ["O", 0.0202, 0.0297, 0.0219], ["O", 0.97, 0.1563, 0.8225], ["La", 0.9237, 0.0643, 0.2093], ["O", 0.6832, 0.303, 0.146], ["O", 0.0904, 0.9367, 0.2687], ["La", 0.0729, 0.9217, 0.4902], ["O", 0.5882, 0.1646, 0.9272]]}, "structure_after_r2scan": {"lattice_angstrom": [[11.124, 0.213, 0.131], [0.213, 11.041, 0.004], [0.131, 0.004, 11.328]], "sites_fractional": [["O", 0.4001, 0.9498, 0.4308], ["Hf", 0.6425, 0.2166, 0.3287], ["La", 0.3517, 0.3878, 0.8973], ["O", 0.6542, 0.128, 0.4794], ["La", 0.5857, 0.9723, 0.813], ["O", 0.827, 0.2474, 0.316], ["O", 0.7849, 0.3232, 0.7903], ["O", 0.1684, 0.9828, 0.6668], ["Hf", 0.306, 0.9179, 0.753], ["O", 0.3424, 0.2564, 0.4645], ["Hf", 0.2619, 0.6836, 0.9261], ["Hf", 0.6283, 0.5471, 0.4157], ["La", 0.0125, 0.9183, 0.8381], ["O", 0.5893, 0.3722, 0.4397], ["O", 0.7088, 0.1063, 0.7235], ["Hf", 0.3294, 0.934, 0.0418], ["O", 0.1331, 0.1283, 0.4861], ["Hf", 0.963, 0.3161, 0.7192], ["La", 0.7826, 0.1751, 0.9388], ["O", 0.0089, 0.4737, 0.1165], ["O", 0.4724, 0.2431, 0.2723], ["O", 0.4186, 0.3289, 0.7101], ["N", 0.4821, 0.5585, 0.3013], ["O", 0.3852, 0.8253, 0.8977], ["Hf", 0.5714, 0.8837, 0.1802], ["N", 0.9455, 0.5034, 0.7779], ["La", 0.156, 0.5567, 0.6831], ["La", 0.085, 0.5605, 0.395], ["Hf", 0.9822, 0.5506, 0.9571], ["O", 0.5359, 0.6736, 0.5125], ["O", 0.1587, 0.5385, 0.9208], ["O", 0.9151, 0.9168, 0.6424], ["O", 0.1842, 0.7083, 0.2818], ["Hf", 0.1308, 0.352, 0.1819], ["Hf", 0.7502, 0.5036, 0.8219], ["O", 0.9166, 0.0497, 0.4309], ["Hf", 0.9928, 0.238, 0.4397], ["O", 0.9875, 0.3919, 0.3209], ["N", 0.2514, 0.4567, 0.2615], ["Hf", 0.5342, 0.8547, 0.4959], ["O", 0.8028, 0.4921, 0.9995], ["O", 0.6806, 0.897, 0.5888], ["O", 0.7766, 0.6564, 0.438], ["O", 0.2229, 0.024, 0.9079], ["La", 0.2968, 0.1036, 0.3343], ["La", 0.8324, 0.715, 0.6232], ["O", 0.576, 0.4818, 0.8741], ["O", 0.3411, 0.0929, 0.1268], ["N", 0.9612, 0.7307, 0.9852], ["O", 0.4449, 0.8361, 0.6611], ["O", 0.5107, 0.9676, 0.0286], ["La", 0.5864, 0.4995, 0.0885], ["O", 0.4555, 0.3396, 0.0572], ["La", 0.2635, 0.2002, 0.6414], ["Hf", 0.5053, 0.1713, 0.0967], ["O", 0.9595, 0.6685, 0.265], ["O", 0.3397, 0.5825, 0.79], ["O", 0.6303, 0.0674, 0.2085], ["O", 0.8703, 0.8654, 0.1912], ["N", 0.7205, 0.7008, 0.8201], ["O", 0.4052, 0.0631, 0.7399], ["O", 0.1378, 0.2941, 0.796], ["O", 0.6842, 0.5088, 0.6422], ["Hf", 0.3764, 0.4141, 0.3864], ["Hf", 0.8529, 0.3836, 0.1855], ["O", 0.6389, 0.8332, 0.3395], ["Hf", 0.3399, 0.6399, 0.216], ["Hf", 0.7814, 0.7765, 0.9716], ["Hf", 0.0971, 0.1702, 0.9499], ["N", 0.6707, 0.7407, 0.1151], ["Hf", 0.0517, 0.7931, 0.1735], ["O", 0.0545, 0.3645, 0.5649], ["O", 0.1012, 0.1968, 0.2704], ["O", 0.042, 0.6913, 0.5626], ["La", 0.5193, 0.6389, 0.7219], ["O", 0.1755, 0.7726, 0.7914], ["O", 0.2, 0.8021, 0.0567], ["La", 0.6107, 0.2931, 0.6513], ["O", 0.1998, 0.2866, 0.0306], ["O", 0.3745, 0.596, 0.0477], ["O", 0.7402, 0.5266, 0.2547], ["O", 0.8765, 0.2214, 0.5855], ["O", 0.2772, 0.5109, 0.5058], ["O", 0.9471, 0.2528, 0.0729], ["Hf", 0.7853, 0.7197, 0.2655], ["O", 0.4026, 0.8232, 0.1836], ["O", 0.7831, 0.9472, 0.9203], ["Hf", 0.7928, 0.0466, 0.5741], ["O", 0.0175, 0.0234, 0.0238], ["O", 0.9683, 0.1526, 0.8236], ["La", 0.9287, 0.0652, 0.2121], ["O", 0.691, 0.3018, 0.1423], ["O", 0.0911, 0.9348, 0.2712], ["La", 0.0776, 0.9183, 0.4945], ["O", 0.5823, 0.1636, 0.9324]]}, "run_times": ["r²SCAN and HSE06 on the channel's crystal in our DFT code (4 atoms): 11 s on 16 vCPUs (Intel Xeon).", "melt, quench and vibrations of the glass with PET-MAD, 6 runs (95 atoms): 2,082 to 2,188 s each on 4 vCPUs (AMD EPYC).", "r²SCAN relaxation of the glass in our DFT code, 6 runs (95 atoms): 188 to 1,425 s each on 16 vCPUs (AMD EPYC, Intel Xeon).", "levels of the glass in our DFT code, once with HSE06 and twice with dielectric-dependent PBE0, 6 runs (95 atoms): 432 to 1,003 s each on 16 vCPUs (AMD EPYC, Intel Xeon).", "melt and quench of the insulator on the channel with PET-MAD, 10 runs (277 atoms): 626 to 1,708 s each on 16 vCPUs (AMD EPYC, Intel Xeon).", "r²SCAN relaxation of the stack in our DFT code, 10 runs (367 atoms): 410 to 1,575 s each on 16 vCPUs (AMD EPYC, Intel Xeon)."]}